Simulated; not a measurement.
{"material": "amorphous SiO₂/largely crystalline HfO₂ with an oxide layer of 75% Ti and 25% Tc", "family": "dipole layers between amorphous silica and largely crystalline hafnia", "design": {"dopant": "Tc", "codopant": "Ti", "share": 75}, "added_cations_1e14_per_cm2": {"Tc": 1.81, "Ti": 5.44}, "method": "Learned potentials made this structure. NEP89 quenched the two films, and PET-MAD relaxed them, and then, with every mass set to 25 u, melted the middle of the stack at 5000 K, held it at 3200 K for 4.5 ps, cooled it to 1400 K in 9 ps and then to 100 K, and relaxed it. r²SCAN at 500 eV (PAW, Γ point, dipole correction) then relaxed it for up to 12 steps, towards 0.12 eV/Å. Atoms tagged 0 stayed where the potentials put them, and those tagged 2 moved as one body. The undoped stacks' and crystalline oxides' values were calculated beforehand in the DFT code, with the same PAW files. A threshold shift is the vacuum step of a blank, which is the same stack with a layer of HfO₂, less this stack's. In trials with Tc alone, no chain of bonds joined the silica to the hafnia in 8 of 11 cells. The shift of such a cell is that of two separate faces with the oxide between them, and not of a bonded gate stack.", "check_against_measurements": "This method missed its check: for six elements, differences between mean shifts were 0.32 V off, where 0.25 was allowed and predicting no change gives 0.44. That supports a large change's direction, and not its size. The other quantities are unchecked. No measured shift was compared for Tc. Measured with Ti alone, in other stacks: about +0.25 V for 1 nm of its oxide (Maeng et al., Applied Physics Letters 96, 082905, 2010).", "limits": "There is no silicon channel, gate metal or fixed charge, and the layer was put at the interface by hand. The potentials have no explicit long-range electrostatics. PET-MAD's energies favour large dipoles more than r²SCAN's do, so it probably exaggerates differences between layers. The slab's free faces can set its gap. The melt's height is fixed by an assumed volume for each oxide, which the added thickness mostly repeats.", "note": "This is one small glass. Its step scatters from glass to glass by 0.6 to 1.2 V, depending on the layer, so only the mean of many is a prediction. A state's shares are as the DFT code divides it among the atoms, and another division would give other shares.", "zero_of_the_shifts": "The blank only adds HfO₂ to HfO₂, which should shift nothing, yet its vacuum step lies 0.26 ± 0.05 V from that of the stack with no layer, for an unknown cause. So the zero of these shifts is unsure by about that much, and those from the blank were mostly more negative than the measured ones.", "threshold_shift_of_all_cells_V": {"mean": -0.349, "standard_error": 0.079, "cells": 114, "mean_from_the_stack_with_no_layer": -0.101}, "left_out_of_the_mean_because": "the gap was under 0.2 eV", "r2SCAN": {"vacuum_step_hafnia_less_silica_eV": -0.457, "slab_gap_eV": 0.076, "highest_filled_state_shares": {"Si": 0.01, "O": 0.36, "Hf": 0.0, "Ti": 0.07, "Tc": 0.55}, "lowest_empty_state_shares": {"Si": 0.0, "O": 0.48, "Hf": 0.02, "Ti": 0.03, "Tc": 0.47}, "threshold_shift_V": -1.071, "largest_force_left_eV_per_angstrom": 0.114, "dopants": {"Tc": {"effective_coordination_number": 3.72, "oxygen_bond_angstrom": 1.76, "share_of_its_oxygens_on_Si": 0.12, "share_of_its_oxygens_on_Hf": 0.25}, "Ti": {"effective_coordination_number": 4.41, "oxygen_bond_angstrom": 1.878, "share_of_its_oxygens_on_Si": 0.14, "share_of_its_oxygens_on_Hf": 0.52}}, "Si_O_Si_bridges": 44, "oxygens_on_one_Si": 8, "O_O_bonds": 1}, "structure_from_the_learned_potentials": {"cell_angstrom": [10.5, 10.5, 30.0], "elements": "Si O O O O O O O O O Si O Si O O Si Si Si O O O O Si O O O O O Si O O Si O O O Si Si O O O O O O O O Si O Si O O Si Si Si O Si Si Si Si O O Si O O Si O O O Si O O Si O O O Hf Hf Hf O O Hf Hf O O O O Hf O O O Hf O O Hf O O O Hf O O Hf Hf Hf O Hf O O O O Hf O Hf O O O Hf Hf O O O O Hf O Hf O Hf O O O O Hf O O O O O O O Hf O O O O Hf Hf O Ti O O Ti O O O O O Tc O O O O O Ti O Tc Ti O O O Ti O Ti O", "tags": "101111111000101100001001001001001111110001001000101111111000110011000111211211111111222211121212121221211221222221112122212122121222112111211222111111111111111111111111111", "positions_angstrom": [[7.011, 4.208, 11.7], [1.604, 3.578, 8.706], [9.018, 1.531, 9.811], [1.517, 10.04, 13.082], [7.652, 5.673, 12.283], [8.193, 9.562, 9.736], [7.59, 0.457, 11.821], [6.262, 4.605, 10.296], [5.754, 9.332, 10.71], [5.848, 6.997, 9.069], [1.526, 3.075, 7.173], [8.261, 9.441, 5.442], [8.73, 1.586, 11.401], [1.726, 1.472, 7.108], [10.124, 6.266, 11.345], [0.816, 5.9, 10.216], [8.939, 3.014, 6.088], [4.393, 4.19, 7.115], [9.164, 0.213, 7.565], [5.529, 4.785, 6.057], [4.322, 0.966, 10.375], [5.599, 0.946, 6.271], [9.341, 0.075, 5.948], [6.666, 7.844, 15.737], [7.541, 5.536, 7.627], [2.897, 3.779, 6.51], [6.592, 1.383, 14.53], [0.413, 10.182, 5.686], [8.28, 0.438, 8.886], [0.678, 4.821, 8.873], [4.138, 5.215, 8.348], [7.196, 8.347, 6.074], [2.083, 1.538, 11.569], [0.374, 6.369, 16.745], [0.78, 9.895, 10.521], [0.988, 0.383, 11.816], [1.642, 8.936, 9.495], [6.075, 3.62, 12.887], [1.435, 9.415, 7.926], [3.192, 10.084, 6.038], [8.231, 4.339, 5.385], [10.094, 1.166, 12.16], [5.116, 2.912, 7.811], [6.744, 0.899, 8.601], [8.338, 6.666, 9.807], [7.1, 5.345, 6.067], [7.702, 2.66, 7.112], [7.386, 6.855, 8.57], [3.162, 9.034, 10.095], [7.171, 6.848, 5.387], [3.653, 1.867, 11.509], [5.1, 5.648, 9.628], [2.14, 9.904, 14.579], [8.209, 3.114, 11.626], [4.487, 9.947, 9.864], [8.586, 6.761, 11.382], [7.323, 9.504, 11.096], [1.708, 10.411, 6.669], [7.702, 8.119, 7.604], [9.097, 1.572, 5.297], [5.476, 2.393, 13.816], [3.8, 3.427, 11.149], [4.488, 10.1, 8.267], [6.295, 1.896, 7.409], [1.205, 7.358, 9.599], [9.152, 8.712, 16.595], [5.653, 8.899, 6.092], [4.717, 10.113, 6.658], [10.487, 3.394, 6.599], [4.457, 1.545, 12.897], [3.281, 4.868, 11.683], [4.196, 5.983, 10.921], [4.692, 6.015, 24.703], [1.119, 5.966, 21.122], [2.218, 5.734, 17.493], [6.131, 9.518, 23.177], [4.865, 2.69, 19.206], [2.556, 4.208, 16.167], [9.044, 1.412, 15.977], [7.912, 0.768, 20.715], [2.228, 7.547, 20.581], [1.13, 8.822, 15.272], [6.427, 2.298, 20.643], [6.262, 7.728, 18.862], [2.25, 6.017, 24.652], [0.881, 2.517, 23.171], [9.943, 9.517, 24.703], [5.016, 0.768, 22.885], [3.261, 7.131, 18.596], [7.725, 4.248, 20.55], [6.539, 9.636, 20.99], [10.265, 7.767, 22.889], [4.142, 4.986, 15.023], [5.017, 7.766, 22.89], [4.585, 8.955, 17.106], [10.266, 4.268, 22.887], [10.344, 9.426, 19.546], [2.25, 2.517, 24.645], [1.025, 2.2, 17.662], [8.797, 4.265, 24.28], [6.134, 2.517, 23.182], [7.527, 7.892, 20.612], [9.943, 6.016, 24.703], [4.953, 6.092, 19.381], [1.188, 9.323, 20.97], [5.016, 4.266, 22.889], [2.292, 0.764, 22.689], [8.891, 4.101, 18.694], [0.882, 6.018, 23.177], [2.251, 9.52, 24.65], [3.544, 4.264, 24.277], [7.502, 2.52, 24.659], [7.544, 4.262, 22.696], [6.334, 6.106, 21.004], [2.382, 4.315, 20.586], [10.336, 2.695, 19.23], [7.544, 0.772, 22.696], [1.0, 2.82, 20.811], [7.543, 7.766, 22.695], [4.692, 9.516, 24.701], [3.544, 0.765, 24.275], [8.768, 8.141, 18.945], [6.131, 6.016, 23.179], [7.405, 4.901, 15.259], [3.546, 7.765, 24.278], [7.501, 9.52, 24.65], [3.675, 6.022, 20.899], [2.294, 4.268, 22.691], [9.014, 9.472, 20.994], [8.796, 7.766, 24.279], [9.945, 2.515, 24.7], [10.265, 0.766, 22.885], [8.997, 7.093, 14.372], [9.492, 0.769, 19.163], [4.692, 2.514, 24.703], [3.823, 2.065, 17.579], [3.73, 2.817, 20.69], [9.772, 6.109, 18.718], [7.502, 6.018, 24.652], [7.053, 10.26, 17.147], [5.408, 5.412, 16.909], [2.294, 7.766, 22.695], [0.881, 9.517, 23.175], [8.797, 0.766, 24.28], [6.23, 4.387, 19.076], [2.422, 2.256, 16.559], [3.607, 4.545, 18.777], [1.79, 5.135, 11.204], [7.008, 4.718, 17.136], [3.305, 6.735, 15.899], [8.891, 2.611, 20.826], [2.397, 10.029, 18.484], [3.639, 9.176, 14.522], [2.248, 0.826, 15.342], [7.405, 1.226, 16.211], [3.303, 4.929, 13.274], [8.797, 6.018, 20.471], [8.067, 6.247, 17.464], [5.319, 6.571, 14.218], [0.956, 4.76, 18.833], [7.487, 8.198, 17.387], [0.732, 7.587, 19.087], [4.012, 9.535, 18.706], [4.595, 7.948, 15.428], [4.026, 8.787, 20.292], [6.828, 2.661, 17.132], [4.739, 3.094, 15.045], [10.238, 7.722, 15.619], [7.963, 8.201, 11.899], [7.282, 6.452, 14.436], [4.99, 0.435, 19.023]]}, "structure_after_r2SCAN": {"cell_angstrom": [10.5, 10.5, 30.0], "elements": "Si O O O O O O O O O Si O Si O O Si Si Si O O O O Si O O O O O Si O O Si O O O Si Si O O O O O O O O Si O Si O O Si Si Si O Si Si Si Si O O Si O O Si O O O Si O O Si O O O Hf Hf Hf O O Hf Hf O O O O Hf O O O Hf O O Hf O O O Hf O O Hf Hf Hf O Hf O O O O Hf O Hf O O O Hf Hf O O O O Hf O Hf O Hf O O O O Hf O O O O O O O Hf O O O O Hf Hf O Ti O O Ti O O O O O Tc O O O O O Ti O Tc Ti O O O Ti O Ti O", "tags": "101111111000101100001001001001001111110001001000101111111000110011000111211211111111222211121212121221211221222221112122212122121222112111211222111111111111111111111111111", "positions_angstrom": [[6.955, 4.215, 11.697], [1.604, 3.578, 8.706], [8.993, 1.547, 9.801], [1.49, 10.088, 12.976], [7.608, 5.674, 12.225], [8.18, 9.561, 9.723], [7.56, 0.454, 11.788], [6.242, 4.596, 10.263], [5.721, 9.336, 10.692], [5.848, 6.997, 9.069], [1.526, 3.075, 7.173], [8.261, 9.441, 5.442], [8.68, 1.602, 11.392], [1.726, 1.472, 7.108], [10.098, 6.257, 11.339], [0.783, 5.914, 10.203], [8.939, 3.014, 6.088], [4.393, 4.19, 7.115], [9.164, 0.213, 7.565], [5.529, 4.785, 6.057], [4.268, 0.971, 10.352], [5.599, 0.946, 6.271], [9.341, 0.075, 5.948], [6.55, 8.047, 15.567], [7.541, 5.536, 7.627], [2.897, 3.779, 6.51], [6.538, 1.459, 14.448], [0.413, 10.182, 5.686], [8.28, 0.438, 8.886], [0.669, 4.827, 8.847], [4.138, 5.215, 8.348], [7.196, 8.347, 6.074], [2.02, 1.612, 11.479], [0.234, 6.542, 16.597], [0.734, 9.946, 10.46], [0.942, 0.446, 11.746], [1.605, 8.947, 9.493], [5.988, 3.67, 12.865], [1.435, 9.415, 7.926], [3.192, 10.084, 6.038], [8.231, 4.339, 5.385], [10.051, 1.201, 12.138], [5.116, 2.912, 7.811], [6.744, 0.899, 8.601], [8.354, 6.678, 9.789], [7.1, 5.345, 6.067], [7.702, 2.66, 7.112], [7.386, 6.855, 8.57], [3.125, 9.032, 10.086], [7.171, 6.848, 5.387], [3.601, 1.908, 11.466], [5.094, 5.65, 9.627], [2.09, 10.008, 14.483], [8.143, 3.114, 11.62], [4.448, 9.95, 9.866], [8.56, 6.758, 11.38], [7.29, 9.506, 11.072], [1.708, 10.411, 6.669], [7.702, 8.119, 7.604], [9.097, 1.572, 5.297], [5.398, 2.43, 13.813], [3.771, 3.458, 11.07], [4.488, 10.1, 8.267], [6.295, 1.896, 7.409], [1.145, 7.378, 9.584], [9.053, 8.894, 16.395], [5.653, 8.899, 6.092], [4.717, 10.113, 6.658], [10.487, 3.394, 6.599], [4.376, 1.6, 12.859], [3.269, 4.89, 11.648], [4.191, 6.013, 10.904], [4.499, 6.296, 24.515], [0.931, 6.246, 20.925], [2.082, 5.914, 17.304], [5.938, 9.8, 22.988], [4.691, 2.922, 19.062], [2.431, 4.369, 16.012], [9.046, 1.761, 15.722], [7.741, 1.03, 20.534], [2.042, 7.817, 20.384], [1.088, 8.937, 15.188], [6.245, 2.54, 20.493], [6.111, 7.935, 18.678], [2.057, 6.298, 24.464], [0.687, 2.799, 22.983], [9.75, 9.798, 24.514], [4.823, 1.049, 22.697], [3.068, 7.354, 18.409], [7.556, 4.526, 20.387], [6.358, 9.905, 20.799], [10.072, 8.049, 22.7], [4.126, 5.055, 14.986], [4.824, 8.047, 22.701], [4.449, 9.139, 16.932], [10.073, 4.549, 22.699], [10.172, 9.709, 19.361], [2.057, 2.799, 24.456], [0.837, 2.432, 17.48], [8.603, 4.547, 24.092], [5.94, 2.798, 22.993], [7.339, 8.155, 20.424], [9.75, 6.298, 24.514], [4.786, 6.332, 19.19], [1.016, 9.61, 20.782], [4.823, 4.547, 22.7], [2.099, 1.046, 22.501], [8.701, 4.369, 18.512], [0.688, 6.299, 22.988], [2.057, 9.802, 24.461], [3.351, 4.546, 24.089], [7.308, 2.801, 24.47], [7.351, 4.544, 22.508], [6.143, 6.378, 20.831], [2.203, 4.576, 20.406], [10.161, 2.967, 19.046], [7.351, 1.054, 22.508], [0.82, 3.077, 20.629], [7.35, 8.048, 22.507], [4.498, 9.798, 24.512], [3.351, 1.047, 24.086], [8.589, 8.423, 18.768], [5.937, 6.297, 22.99], [7.317, 5.053, 15.142], [3.352, 8.047, 24.09], [7.308, 9.802, 24.461], [3.49, 6.285, 20.705], [2.101, 4.55, 22.502], [8.838, 9.747, 20.808], [8.602, 8.048, 24.091], [9.751, 2.797, 24.512], [10.072, 1.048, 22.696], [8.945, 7.203, 14.203], [9.308, 1.048, 18.965], [4.498, 2.796, 24.515], [3.593, 2.287, 17.489], [3.559, 3.081, 20.533], [9.606, 6.382, 18.53], [7.308, 6.299, 24.463], [6.952, 10.409, 17.091], [5.308, 5.529, 16.77], [2.1, 8.048, 22.506], [0.688, 9.798, 22.987], [8.604, 1.048, 24.091], [6.052, 4.616, 18.959], [2.252, 2.432, 16.402], [3.436, 4.778, 18.605], [1.783, 5.161, 11.156], [6.948, 4.796, 17.043], [3.231, 6.857, 15.748], [8.713, 2.882, 20.646], [2.251, 10.273, 18.243], [3.583, 9.294, 14.361], [2.166, 0.936, 15.23], [7.495, 1.344, 16.124], [3.28, 4.954, 13.224], [8.608, 6.294, 20.281], [7.945, 6.483, 17.276], [5.247, 6.668, 14.093], [0.784, 4.992, 18.675], [7.362, 8.449, 17.226], [0.54, 7.882, 18.908], [3.857, 9.765, 18.488], [4.521, 8.052, 15.253], [3.856, 9.039, 20.082], [6.767, 2.924, 16.9], [4.587, 3.133, 14.994], [10.134, 7.88, 15.455], [7.906, 8.196, 11.862], [7.2, 6.604, 14.377], [4.838, 0.654, 18.807]]}, "run_times": ["melt and quench of 2 cells with the learned potential PET-MAD, 64 runs (171 atoms): 2,274 to 5,690 s each on 4 vCPUs (AMD EPYC, Intel Xeon).", "r²SCAN relaxation, 128 runs (171 atoms): 137 to 883 s each on 16 vCPUs (AMD EPYC, Intel Xeon).", "HSE06 single point, 3 runs (171 atoms): 1,009 to 1,162 s each on 16 vCPUs (AMD EPYC)."]}